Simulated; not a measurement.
{"formula": "Cs2CaMnI6", "space_group": "P-3m1", "property": "magnetic ordering temperature, exchange couplings and magnons", "method": {"name": "r²SCAN+U+rVV10 (U = 1.7 eV on Mn) fit to collinear orders' energies, with a classical Monte Carlo", "program": "The DFT code and UppASD 6.0.2", "known_error": "On oxides and fluorides with a U it was mostly too low, and came within a quarter of the measured ordering temperature for 7 of 9 in our first test but only 1 of 11 in a second, where it gave 0.1 to 2 times the measured one, and it was far too high for a ferromagnetic iodide."}, "notes": ["These values belong to the calculated collinear order, which may well not be the real one, and another order would have others.", "The couplings are from the energies of collinear orders, with the relaxed crystal held. 10 runs were made, in cells of up to 40 atoms. The k-meshes have 8 to 18 points.", "The model leaves out anisotropy, which can hold a collinear order against a small gain.", "The Curie–Weiss temperature is much rougher than an ordering temperature, and can have the wrong sign where couplings compete.", "A coupling's neighbours are the number of such pairs that an atom of its first site has, on average.", "With the same couplings, quantum spins S would have mean-field and Curie–Weiss temperatures (S + 1)/S times as large as these classical ones.", "With a U the couplings and magnons may still be too strong. Classical spins order too low, which can hide that in the temperature.", "The values leave out spin–orbit coupling.", "The remaining notes are on the crystal's structure and ground state.", "In our tests on five chlorides and bromides, the gap in r²SCAN with a U was up to 1.5 eV too narrow.", "With spin–orbit coupling a gap in r²SCAN+U+rVV10 is usually too narrow, so it needn't be nearer the real one than the gap without.", "r²SCAN+U+rVV10 can choose the wrong magnetic order, or give one to a crystal that really has none."], "caution": "Some of these results are doubtful; see the notes after them.", "structure": {"cell": {"a": 8.252, "c": 7.152}, "sites": [["Cs", "2d", "1/3", "2/3", 0.255], ["Ca", "1a", 0, 0, 0], ["Mn", "1b", 0, 0, 0.5], ["I", "6i", 0.1686, 0.8314, 0.7343]], "relaxed_in": "r²SCAN+U+rVV10 (U = 1.7 eV on Mn)", "starting_structure": "a calculated one from the Alexandria database"}, "values": {"neel_temperature_K": null, "mean_field_temperature_K": null, "curie_weiss_temperature_K": -9.0, "model_keeps_the_order": false, "magnon_bandwidth_meV": null, "mean_spins_with_what_they_induce_μB": {"Mn": 5.0}, "chief_couplings": [{"pair": "Mn–Mn", "distance_Å": 7.15, "neighbours": 2, "spins": "opposed", "J_meV": -0.21}, {"pair": "Mn–Mn", "distance_Å": 8.25, "neighbours": 6, "spins": "67% opposed", "J_meV": -0.31}]}, "ground_state": {"method": "r²SCAN+U+rVV10", "program": "dft", "energy_above_hull_meV_per_atom": 13, "magnetic_order": "antiferromagnetic"}, "notes_on_the_results": {"notes": ["They are fitted to E = −Σ J e·e over pairs of unit vectors, so a positive J favours parallel spins. There are 2 couplings, out to 8.3 Å, which take in those of longer bonds. The fit misses the energies by 0.01 meV per spin, where those energies span 1.7 meV per spin.", "All of one atom's couplings add up to: Mn +1.06 meV. In such a sum each counts as positive where it favours this order. In the model, parallel spins lie 1.7 meV per spin above this order, with the structure held.", "Cooled in UppASD, the model ends in a spiral or canted state, 0.16 meV per spin below this order. That gain is 22.9% of the cooled state's energy. In that state the Mn–Mn pairs at 8.25 Å that are parallel in this order have a mean cosine of −0.50, and the Mn–Mn pairs at 8.25 Å that are opposed in this order have a mean cosine of −0.50.", "In a classical Monte Carlo (UppASD) the cooled state orders at 3.0 K, against 5.3 K in mean field. Since that state isn't the collinear order that was calculated, neither of its temperatures is given as a value.", "The remaining notes are on the crystal's structure and ground state.", "The spins lie 7.2 Å or more apart and hardly couple, so they would be paramagnetic at all but the lowest temperatures.", "The ground state's band edges weren't searched for again with spin–orbit coupling, so its gap with that may be too wide."]}, "run_times": {"this_property": ["r²SCAN+U+rVV10 single point, 10 runs (spin-polarised): from 12 s (20 atoms, 18 k-points) to 45 s (40 atoms, 9 k-points) on 16 vCPUs (Intel Xeon), summing to 4.4 min.", "UppASD, classical Heisenberg Monte Carlo temperature scan with the model's ground state (2 spins and 8 couplings per cell, supercells of some thousands of spins): 28 s on 16 vCPUs (AMD EPYC).", "Together these used 78 vCPU-minutes."]}}